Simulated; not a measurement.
{"formula": "EuMnOSe", "space_group": "Cmc2_1", "property": "Bader charges", "method": {"name": "r²SCAN, with Bader's analysis of the density", "program": "our DFT code", "known_error": "In our tests on over 100 crystals, our DFT code's and VASP's mean charges of an element differed by 0.01 e in the median, and by about 0.3 e at most, in perchlorates, where our DFT code's match a calculation with all the electrons."}, "notes": ["A Bader charge is not an oxidation state: in a salt it's usually smaller, and in an alloy it also counts how the atoms share the space.", "Our own script averages the atoms' charges, and gives any maximum of the density on a bond between two like atoms of a non-metal or metalloid to those atoms.", "The remaining notes are on the crystal's structure and ground state.", "r²SCAN can make the volume of a compound of divalent Eu 5% too small.", "r²SCAN puts europium's filled 4f states too high, so the real gap may be much wider than r²SCAN's.", "r²SCAN can choose the wrong magnetic order, or give one to a crystal that really has none."], "caution": "The crystal's structure or ground state is in some doubt; see the notes after the results.", "values": {"mean_charges_e": {"Eu": 1.52, "Mn": 1.22, "O": -1.4, "Se": -1.34}, "mean_basin_volumes_Å3": {"Eu": 20.0, "Mn": 13.9, "O": 15.5, "Se": 34.2}}, "structure": {"cell": {"a": 4.029, "b": 13.593, "c": 6.107}, "sites": [["Eu", "4a", 0, 0.159, 0], ["Mn", "4a", 0, 0.4462, 0.1086], ["O", "4a", 0, 0.4332, 0.4333], ["Se", "4a", 0, 0.1618, 0.4971]], "relaxed_in": "r²SCAN", "starting_structure": "a calculated one from the Open Quantum Materials Database"}, "ground_state": {"method": "r²SCAN", "program": "our DFT code", "energy_above_hull_meV_per_atom": 16, "magnetic_order": "antiferromagnetic"}, "notes_on_the_results": {"notes": ["The remaining notes are on the crystal's structure and ground state.", "In its magnetic order, a distortion shifts atoms by up to 0.01 Å, which is averaged out in the structure that is given."]}, "run_times": {"this_property": ["Our DFT code, r²SCAN single point with Bader charges (16 atoms, 120 k-points, spin-polarised): 1.7 min on 16 vCPUs (Intel Xeon)."]}}